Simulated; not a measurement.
{"formula": "Y4Pd3", "space_group": "R-3m", "property": "optical response and colour of a metal", "method": {"name": "r²SCAN", "program": "dft", "known_error": "In our tests on 21 metals, its reflectance near 633 nm missed the measured one by 4 percentage points in the median, but by 19 to 28 in copper, TiN and AuAl₂, and in an earlier test by 38 in VN."}, "notes": ["The spectrum is that of independent particles, without local fields or spin–orbit coupling. The free electrons' damping isn't calculated, but taken as 0.1 eV. The transitions between bands are smeared by 0.1 eV, and their lifetimes, which would smooth peaks and dips, are left out.", "A reflectance is a flat surface's at normal incidence, and the colour is that of its mirror reflection in daylight. They and ε are means over polarisations. The film is free-standing and has that mean ε, and the sunlight is AM1.5G. The sphere is far smaller than the wavelength, and a value for a range is a mean over photon energy.", "The lowest plasmon is taken as the first energy at which ε₁ rises through zero with an ε₂ under 2, or under 5 if that zero is sharp. The strongest peak of energy loss can lie far higher. Over 8 eV ε₁ often grazes zero, so the plasmon can be many eV wide, and another zero could have counted. Its energy hasn't been tested against measurement."], "structure": {"cell": {"a": 4.912, "c": 24.11}, "sites": [["Y", "6c", 0, 0, 0.1254], ["Y", "6c", 0, 0, 0.3756], ["Pd", "3a", 0, 0, 0], ["Pd", "6c", 0, 0, 0.2497]], "relaxed_in": "r²SCAN", "starting_structure": "a calculated one from the Alexandria database"}, "values": {"unscreened_plasma_energy_of_free_electrons_eV": 4.02, "least_unscreened_plasma_energy_over_polarisations_eV": 3.9, "polarisation_of_plasmon_and_onset": "none, as they are those of the mean ε", "lowest_plasmon_eV": 11.28, "interband_onset_eV": null, "reflectance_percent": {"450 nm": 37, "550 nm": 48, "633 nm": 52, "650 nm": 54}, "permittivity_at_633_nm": {"ε1": -3.8, "ε2": 8.9}, "interband_ε2": {"0.5 eV": 80, "0.75 eV": 61, "1 eV": 27, "1.25 eV": 17, "1.5 eV": 12, "2 eV": 8.7, "3 eV": 5.4, "5 eV": 7.5}, "plasmonic_quality_−ε1/ε2_at_633_nm": 0.42, "colour_CIELAB": {"L*": 74, "a*": 0, "b*": 11, "C*": 11}, "sunlight_absorbed_by_an_opaque_piece_percent": 41, "daylight_through_a_10_nm_film_percent": 45, "width_of_hyperbolic_range_eV": 0.0, "absorption_of_a_small_sphere_in_water_um2_per_um3": {"400 to 700 nm": 31, "700 to 1350 nm": 7.6}, "mean_interband_ε2_from_800_to_2500_nm": 37}, "ground_state": {"method": "r²SCAN", "program": "dft", "energy_above_hull_meV_per_atom": 73, "magnetic_order": "none"}, "notes_on_the_results": {"notes": ["The free electrons' plasma energy is 4.02 eV (4.1 across c and 3.9 along c). The mean ε₁ first rises through zero at 2.89 eV, but with an ε₂ of 5.6 that is too damped to count as a plasmon. The lowest zero that is sharp, or has little loss, is the plasmon at 11.28 eV.", "Up to 8 eV, the mean ε₂ of the transitions between bands has local peaks of 81 at 0.6 eV, 10 at 4.5 eV and 8.7 at 6.3 eV. It is already over 1 at 0.3 eV, the lowest energy that is looked at, so no onset is given. A clear window, in which it stays under 1 just above the plasmon, is looked for only where the plasmon lies under 5 eV.", "At 633 nm, depending on the polarisation, it reflects 49% across c and 56% along c, a contrast of 7 points.", "Between 0.5 and 5 eV, a small sphere of it in water absorbs with its most prominent peak at 2.76 eV, where its cross-section for each volume is 41 μm² per μm³ and ε is −1.0 + 6.1i for the polarisation that absorbs most. By 5 eV that cross-section has risen further, to 59. The sphere's plasmon needs ε₁ near −3.5 and a small ε₂.", "From 4.62 eV to 5.03 eV, ε₁ is negative for one polarisation and positive for another, and that is the widest of several such stretches. But to count as hyperbolic it has to be larger in size than ε₂ in both, and no such range is 0.05 eV wide. Within that stretch it comes nearest at 4.81 eV, where ε is −0.48 + 8.0i across c and 0.46 + 8.0i along c."]}, "run_times": {"this_property": ["r²SCAN single point with independent-particle optics (7 atoms, 392 k-points, 133 bands, k·p interpolation between the k-points): 71 s on 4 vCPUs (AMD EPYC)."]}}